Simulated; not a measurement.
{"formula": "AgCu3V4O12", "space_group": "Im-3", "property": "magnetocrystalline anisotropy and orbital moments", "method": {"name": "r²SCAN with spin–orbit coupling, by second variation with a local stand-in for r²SCAN's exchange–correlation kernel in the spins' response", "program": "dft", "known_error": "On 20 ferromagnetic metals in our tests, given their measured structures and orders, it had the measured easy direction for 15 and the anisotropy constant within a factor of two for 10, but another order can reverse its sign."}, "notes": ["The finest k-mesh has 216 points, with 111 empty bands and a smearing of 0.1 eV.", "In the calculated order, spins are opposed in all of the Cu–V pairs at 3.14 Å and in none of the Cu–Cu pairs at 3.63 Å. The real crystal's pattern can be another.", "The remaining notes are on the crystal's structure and ground state.", "The measured crystal that matches it was made under high pressure, and may be only metastable at normal pressure.", "r²SCAN binds monovalent Cu in oxides too weakly against divalent Cu and the metal, by about 0.1 eV for each Cu atom in our test against measurement. So it makes Cu₂O unstable against CuO and Cu, though the real one is stable.", "Without a U, r²SCAN can turn an insulating oxide or halide with moments into a metal.", "r²SCAN can give a metal moments that are too large, or that the real one lacks, and can choose the wrong order."], "values": {"anisotropy_constant_MJ_per_m3": null}, "structure": {"cell": {"a": 7.252}, "sites": [["Ag", "2a", 0, 0, 0], ["Cu", "6b", 0, 0.5, 0.5], ["V", "8c", 0.25, 0.25, 0.25], ["O", "24g", 0, 0.1875, 0.3053]], "relaxed_in": "r²SCAN", "starting_structure": "a measured one from the Crystallography Open Database"}, "ground_state": {"method": "r²SCAN", "program": "dft", "energy_above_hull_meV_per_atom": 63, "magnetic_order": "ferrimagnetic"}, "notes_on_the_results": {"notes": ["None of the figures below is given as a value, since it is an oxide or a halide that comes out as a metal, which is often false and then spoils the anisotropy.", "Spin–orbit coupling is added to the collinear state by second variation. In r²SCAN the spin moments within atomic spheres are Ag 0.03, Cu 0.48, V −0.53, O 0.10 μB.", "Orbital moments within atomic spheres, in second variation, with the spins along a, and positive where parallel to the atom's spin: Ag 0.009; Cu 0.035; V −0.017 μB."]}, "run_times": {"this_property": ["r²SCAN single point with force-theorem magnetic anisotropy (20 atoms, 6×6×6 k-mesh, spin-polarised): 35 s on 16 vCPUs (AMD EPYC)."]}}